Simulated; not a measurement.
{"formula": "La2NiGaO6", "space_group": "C2/m", "property": "magnetic ground state among collinear orders", "method": {"name": "r²SCAN+U (U = 2.4 eV on Ni)", "program": "dft", "known_error": "On oxides and halides with a U in our tests, it told rightly whether a magnet has a net moment or is an antiferromagnet in 158 of 184, missed measured ordered moments by 0.3 μB on average, and gave an order to 10 of 11 that really have none. Its competing phases and elements may have used one too. Put on one zero, their energies agreed within 0.13 meV per atom in nine of ten, but about one magnetic run in fifty ended in another state."}, "notes": ["The moments are spins alone, and a site's is that within a sphere whose radius is about 0.4 of its atom's shortest bond.", "A label such as O2 counts that element's sites, in the structure's order.", "In our tests on oxides, the gap in r²SCAN with a U missed measured ones by 0.5 eV on average, and was about as often too wide as too narrow."], "caution": "Some of these results are doubtful; see the notes after them.", "values": {"magnetic_order": "ferromagnetic", "kind_of_order_is_decided_in_this_method": true, "net_moment_μB_per_formula_unit": 1.0, "magnetisation_T": 0.1, "site_moments_μB": {"Ni": 1.06, "O2": -0.04}, "list_of_orders": [{"order": "parallel spins", "energy_meV_per_magnetic_atom": 0}, {"order": "spins opposed in none of the Ni–Ni pairs at 5.40 Å, none at 5.46 Å and half at 5.48 Å", "energy_meV_per_magnetic_atom": 5.1}, {"order": "spins opposed in none of the Ni–Ni pairs at 5.40 Å, none at 5.46 Å and all at 5.48 Å", "energy_meV_per_magnetic_atom": 10.5}, {"order": "spins opposed in all of the Ni–Ni pairs at 5.40 Å, half at 5.46 Å and all at 5.48 Å", "energy_meV_per_magnetic_atom": 12.1}]}, "structure": {"cell": {"a": 9.489, "b": 5.401, "c": 5.479, "beta": 123.76}, "sites": [["La", "4i", 0.253, 0, 0.7591], ["Ni", "2a", 0, 0, 0], ["Ga", "2d", 0, 0.5, 0.5], ["O", "4i", 0.2606, 0, 0.3297], ["O", "8j", 0.0393, 0.246, 0.796]], "relaxed_in": "r²SCAN+U (U = 2.4 eV on Ni)", "starting_structure": "a calculated one from the Alexandria database"}, "ground_state": {"method": "r²SCAN+U", "program": "dft", "energy_above_hull_meV_per_atom": 27}, "notes_on_the_results": {"notes": ["By their coarse meshes of k-points, the list's energies can be several meV off.", "This is the lowest state found from eight collinear starts. The list's distances and energies, per Ni, are from rougher runs with fewer k-points, on the structure relaxed from parallel spins. With the two compared states relaxed and with the full k-points, the best other state of short period lies 10.0 meV per Ni higher. An order that turns over less often, as with two layers up and two down, lies closer to parallel spins, at +4.9 meV per Ni with the full k-points, but isn't counted as the best other state. The gap depends on the magnetic order: on the k-points of the final runs in r²SCAN+U, an order with opposed spins at +10.0 meV per Ni has a gap about 0.4 eV wider than the given order's. The list leaves out further states, from +12.3 up.", "The electrons with a U may settle in several states, and this is the lowest that a search found in this cell. A run that starts from free atoms' orbitals, with high parallel spins, ends instead in another insulating state with moments of 2.0 μB. That lies 66 meV per atom above the lowest state that a search of the orbitals finds, with both on a starting guess that a learned potential had relaxed and DFT hadn't."]}}